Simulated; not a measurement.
{"formula": "Ac2AgUS6", "space_group": "R3", "property": "refractive index and optical absorption", "method": {"name": "r²SCAN+rVV10 by independent particles, moved to HSE06's gap, without excitons, local fields, phonons or spin–orbit coupling", "program": "dft", "known_error": "We have no test on magnets, and in our tests on 54 other crystals with direct gaps over 1.2 eV, it missed the refractive index measured below the gap by 3% on average."}, "notes": ["In a magnet one shift for all transitions is crude, and those within an ion's own shell, which colour many such crystals, are missing. With uranium, spin–orbit coupling could lower the edge by anything from almost nothing to about 1.2 eV, and no value from this spectrum is corrected for that. If p, d or f levels of uranium form a band edge, spin–orbit coupling mixes them, which can brighten a weak or forbidden transition, though not one that parity forbids. r²SCAN+rVV10 misplaces the f levels of uranium, so the transitions from or to them are unreliable.", "Spin–orbit coupling, which is left out, splits a partly filled f shell, and may change the gap and this spectrum markedly.", "The onsets share the error of HSE06's gap. We have no test on such magnets, and in our tests on four magnetic dioxides of actinides HSE06 missed the measured gap by 0.3 eV on average.", "The remaining notes are on the crystal's structure and ground state.", "A partly filled 5f shell has several states in r²SCAN, and a calculation can end in one that is up to 0.1 eV per atom above the lowest, with another gap and another ranking of the magnetic orders.", "The ground state's moments on uranium are the spins alone, without the orbital moments that spin–orbit coupling brings. The real moments on uranium, and their order, may be quite different, or they may vanish.", "r²SCAN puts the filled 5f levels of uranium too high and the empty ones too low, so the real gap may be much wider than r²SCAN's.", "With spin–orbit coupling a gap in r²SCAN+rVV10 is usually too narrow, so it needn't be nearer the real one than the gap without.", "r²SCAN+rVV10 can choose the wrong magnetic order, or give one to a crystal that really has none."], "values": {"refractive_index_at_long_wavelengths": 2.58, "electronic_permittivity": 6.64, "refractive_index_at_589_nm": 2.82, "refractive_index_at_589_nm_by_polarisation": {"across c": 2.85, "along c": 2.77}, "birefringence_at_long_wavelengths": 0.074, "birefringence_at_589_nm": 0.089, "abbe_number": null, "onset_of_direct_absorption_at_1_per_μm_eV": 2.55, "onset_above_band_gap_eV": 0.2, "onset_of_direct_absorption_at_10_per_μm_eV": 2.71, "direct_absorption_at_589_nm_per_μm": 0, "efficiency_of_an_ideal_solar_cell_0.5_μm_thick_by_direct_absorption_percent": 11.6}, "structure": {"cell": {"a": 7.261, "c": 16.962}, "sites": [["Ag", "3a", 0, 0, 0], ["Ac", "3a", 0, 0, 0.2314], ["Ac", "3a", 0, 0, 0.7456], ["U", "3a", 0, 0, 0.5127], ["S", "9b", 0.0058, 0.4059, 0.7686], ["S", "9b", 0.0254, 0.6167, 0.2714]], "relaxed_in": "r²SCAN+rVV10", "starting_structure": "a calculated one from the Alexandria database"}, "ground_state": {"method": "r²SCAN+rVV10", "program": "dft", "energy_above_hull_meV_per_atom": 88, "magnetic_order": "antiferromagnetic"}, "notes_on_the_results": {"notes": ["Every transition is moved up by 0.99 eV, which makes the least direct gap 2.35 eV, as in HSE06. That is also its band gap.", "The transition across r²SCAN+rVV10's least direct gap is forbidden or nearly so: its Kane energy 2|p|²/m is under 0.01 eV. The first transition at that point whose mean Kane energy is 1 eV or more lies 2.18 eV higher.", "The polarisations' onsets lie close together: their spread, from where one reaches 1 per μm to where all do, is 0.02 eV.", "Up to 9 eV, the mean ε₂, smoothed by 0.1 eV, has peaks of 4.1 at 3.1 eV, 5.9 at 4.4 eV and 8.0 at 6.6 eV.", "The mean index rises by 0.4423 from 656 to 486 nm, for an Abbe number of 4.1, which doesn't count, since the crystal absorbs at or near those wavelengths.", "Sunlight (AM1.5G) offers 8.2 mA/cm² above the band gap of 2.35 eV, of which a film 500 nm thick on a mirror, with no reflection at its front, absorbs 6.2. With only the radiative loss of a perfect absorber with that gap, a film's efficiency would be 11.6%."]}, "run_times": {"this_property": ["HSE06 single point with band energies, 2 runs (20 atoms, 16 k-points, bands at 3 k-points, spin-polarised): 9.4 to 9.6 min each on 32 vCPUs (Intel Xeon).", "PBEsol+U single point, 2 runs (20 atoms, 4 k-points, spin-polarised): 14 to 17 s each on 4 vCPUs (Intel Xeon).", "PBEsol+U search for the lowest filling of the orbitals (20 atoms, 4 k-points, spin-polarised, light settings): 21 s on 4 vCPUs (Intel Xeon).", "r²SCAN+rVV10 single point with independent-particle optics, 2 runs (20 atoms, 81 k-points, spin-polarised): 60 s (1 k-point for the optics, 103 empty bands) and 31 min (166 empty bands, k·p interpolation between the k-points) on 16 vCPUs (AMD EPYC).", "Together these used 19 vCPU-hours."]}}